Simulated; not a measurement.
{"formula": "MgZnSn", "space_group": "P6_3mc", "property": "orbital make-up of the electronic states", "method": {"name": "r²SCAN, with Löwdin's projections of the states", "program": "our DFT code", "known_error": "In our tests on 61 crystals, our DFT code and VASP agreed within 0.05 eV on a centre and 1 point on a share nine times in ten, but another choice of orbitals often changes a share by 10 to 60% of itself, and typically moves a centre by 0.1 eV, or by 0.3 for an early metal's d and 0.7 for a metal's p."}, "notes": ["Our DFT code projects the states on free atoms' orbitals, made orthogonal by Löwdin's method, and our own script averages over energy, so counts and shares are approximate.", "A shell's centre is the mean energy of the middle 80% of its filled states, over all its element's atoms, and its marks are the means around their 10% and 90% points. Its count includes its share of the bonds, so a formally empty shell has one too.", "In our tests against measurement (in arXiv:1505.05245 and arXiv:2007.11150), r²SCAN put the d states of Zn and Cd 1.6 to 3.2 eV too high.", "Energies are from the Fermi level, and states are counted down to −17 eV. A shell may have gaps between its marks, so its centre is a mean and needn't be a level. Weight in a distant band can pull a mark far out, and the centre too.", "Densities of states are of both spins, and are converged to about 5%, except beside narrow peaks and in dips. Those at the Fermi level are averaged over about 0.1 eV, so beside a steep edge they take in its tail.", "These states are calculated without spin–orbit coupling, which would split Sn 5p.", "The remaining notes are on the crystal's structure and ground state.", "r²SCAN puts grey tin, the reference for Sn, about 0.1 eV per atom too far below white tin, the metal (against the real difference in Mehl et al., arXiv:2010.07168). So a metal's formation energy can be about 0.1 eV too high for each Sn atom, as our fit to measured intermetallics also finds, with a wide scatter. That changes its energy above the hull only where elemental Sn is a competing phase."], "caution": "Some of these results are doubtful; see the notes after them.", "values": {"filled_shells": {"Zn 3d": {"electrons_per_atom": 10.0, "centre_eV": -8.09, "lower_mark_eV": -8.3, "upper_mark_eV": -7.9}, "Sn 5s": {"electrons_per_atom": 1.7, "centre_eV": -7.97, "lower_mark_eV": -9.9, "upper_mark_eV": -3.7}, "Sn 5p": {"electrons_per_atom": 4.1, "centre_eV": -3.09, "lower_mark_eV": -6.4, "upper_mark_eV": -1.0}}, "states_at_the_fermi_level_per_eV_per_atom": 0.24, "mean_states_per_eV_per_atom_in_ranges_from_the_fermi_level": {"−1.5 to 0 eV": 0.27, "−0.3 to 0 eV": 0.18, "0 to 0.3 eV": 0.27, "0 to 1.5 eV": 0.32}, "shares_at_the_fermi_level_percent": {"Sn 5p": 36, "Sn 5s": 6, "Zn 3d": 1, "the rest": 57}, "states_at_the_fermi_level_per_eV_per_atom_of_its_element": {"Zn 3d": 0.009, "Sn 5s": 0.04, "Sn 5p": 0.26}}, "structure": {"cell": {"a": 4.465, "c": 7.341}, "sites": [["Mg", "2a", 0, 0, 0], ["Zn", "2b", "1/3", "2/3", 0.1531], ["Sn", "2b", "1/3", "2/3", 0.7715]], "relaxed_in": "r²SCAN", "starting_structure": "a guess, made by putting other elements into another crystal's structure, and relaxing or resizing it with learned potentials"}, "ground_state": {"method": "r²SCAN", "program": "our DFT code", "energy_above_hull_meV_per_atom": 64, "magnetic_order": "none"}, "notes_on_the_results": {"notes": ["Within 1.5 eV of the Fermi level the density of states, per eV and atom and averaged over about 0.1 eV, is highest (0.48) at −1.40 eV. Within 1.5 eV of the Fermi level it is lowest (0.14) at −0.30 eV.", "The rest of the states lies in shells that aren't named, such as most elements' outer s, or in no orbital, as between the atoms. At the Fermi level it is so large that the named shells are a poor description. Most metals' empty p shells aren't projected on, so their neighbours' counts and shares take in part of that weight.", "The remaining notes are on the crystal's structure and ground state.", "Another structure of this formula, one from Alexandria in space group F-43m, lies 41 meV per atom below the crystal."]}, "run_times": {"this_property": ["Our DFT code, r²SCAN single point with density of states (6 atoms, 405 k-points, 2,601-point k-mesh for the density of states): 85 s on 4 vCPUs (Intel Xeon)."]}}